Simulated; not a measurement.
{"formula": "PbSe", "space_group": "P6_3mc", "property": "surface energy and band edges", "of": {"face": "(1 0 -1 1)", "terminations": ["half a plane of Pb, with Se at 1.29 Å beneath it as cut", "half a plane of Pb, with Se at 1.46 Å beneath it as cut"]}, "method": {"name": "r²SCAN+rVV10 on a slab", "program": "dft"}, "notes": ["The cut leaves half of one plane on each side, and a face that ends in a whole plane can have very different values.", "The cut breaks 14.0 Pb–Se (2.98 to 3.22 Å) bonds per nm², for the two new faces together.", "The slab's two sides differ, so its energy and stress are their means, and any pair of numbers is in the order of the terminations.", "The slab is bare and stoichiometric. A learned potential (PET-OMat) chose its cut.", "The values leave out spin–orbit coupling.", "The remaining notes are on the crystal's structure and ground state.", "Without spin–orbit coupling, the gap in r²SCAN+rVV10 of a compound of Pb, Bi or Po can be far wider than the real one, as it is in PbTe and Bi₂Te₃.", "With spin–orbit coupling a gap in r²SCAN+rVV10 is usually too narrow, so it needn't be nearer the real one than the gap without."], "caution": "Some of these results are doubtful; see the notes after them.", "values": {"mean_surface_energy_J_per_m2": null, "ionisation_energy_eV": null, "electron_affinity_eV": null}, "structure": {"cell": {"a": 4.233, "c": 7.626}, "sites": [["Pb", "2a", 0, 0, 0], ["Se", "2b", "1/3", "2/3", 0.2242]], "relaxed_in": "r²SCAN+rVV10", "starting_structure": "a calculated one from the Alexandria database", "slab": {"atoms": 56, "thickness_A": 23.1, "surface_cell": {"a": 4.23, "b": 16.92, "gamma": 90.0}}}, "ground_state": {"method": "r²SCAN+rVV10", "program": "dft", "energy_above_hull_meV_per_atom": 56, "magnetic_order": "none"}, "notes_on_the_results": {"notes": ["As cut, the slab has an electric field inside, from a polar cut or from charge that passes between its sides, and it wasn't relaxed. Another termination of this face needn't have one. Such a field tilts a slab's levels, and makes its energy depend on its thickness. So its figures are unreliable, and none is given as a value.", "The remaining notes are on the crystal's structure and ground state.", "The crystal lies 56 meV per atom above another structure of this formula, a measured one (COD 9011360) in space group Fm-3m."], "on_the_method": {"known_error": "None applies, since it gives no value."}}, "run_times": {"this_property": ["The learned potential PET-OMat, first guess at the structure, which DFT may not use (4 atoms): 10 s on 4 vCPUs (AMD EPYC).", "The learned potential PET-OMat, screening and relaxations of candidate slabs, 5 runs (at most 128 atoms): from 30 s (1 face) to 2.6 min (13 faces) on 16 vCPUs, summing to 5.0 min.", "r²SCAN+rVV10 relaxation in a fixed cell, 3 runs (18 k-points, cell with vacuum): from 17 s (16 atoms, 5 steps) to 40 s (16 atoms, 6 steps) on 16 vCPUs, summing to 84 s.", "r²SCAN+rVV10 single point, 10 runs: from 16 s (4 atoms, 280 k-points) to 2.0 min (4 atoms, 1,950 k-points) on 4 vCPUs (AMD EPYC), summing to 6.1 min.", "r²SCAN+rVV10 single point, 17 runs: from 14 s (8 atoms, 204 k-points) to 3.0 min (56 atoms, 52 k-points, cell with vacuum) on 16 vCPUs (AMD EPYC), summing to 22 min.", "r²SCAN+rVV10 single point with band energies (24 atoms, 28 k-points, bands at 26 k-points, cell with vacuum): 47 s on 16 vCPUs (AMD EPYC).", "r²SCAN+rVV10 single point with band energies (4 atoms, 196 k-points, bands at 1 k-point): 7 s on 4 vCPUs (AMD EPYC).", "HSE06 single point with band energies (4 atoms, 196 k-points, bands at 5 k-points): 49 s on 16 vCPUs (Intel Xeon).", "HSE06 single point (16 atoms, 12 k-points, cell with vacuum): 47 s on 16 vCPUs (AMD EPYC).", "Together these used 8.5 vCPU-hours.", "These runs were for 9 cuts of its faces together."]}}